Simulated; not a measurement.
{"formula": "Pb2RuF8", "space_group": "C2/m", "property": "magnetic ordering temperature, exchange couplings and magnons", "method": {"name": "r²SCAN fit to collinear orders' energies, with a classical Monte Carlo", "program": "The DFT code and UppASD 6.0.2", "known_error": "On insulators in our tests, it came within a quarter of the measured ordering temperature for 8 of 17, and was mostly too high."}, "notes": ["These values belong to the calculated collinear order, which may well not be the real one, and another order would have others.", "The couplings are from the energies of collinear orders, with the relaxed crystal held. 10 runs were made, in cells of up to 22 atoms. The k-meshes have 60 to 72 points.", "They are fitted to E = −Σ J e·e over pairs of unit vectors, so a positive J favours parallel spins. There are 5 couplings, out to 9.0 Å, which take in those of longer bonds. They have as many terms as there are energies, so nothing tests the fit.", "The model leaves out anisotropy, which can hold a collinear order against a small gain.", "The Curie–Weiss temperature is much rougher than an ordering temperature, and can have the wrong sign where couplings compete.", "A coupling's neighbours are the number of such pairs that an atom of its first site has, on average.", "With the same couplings, quantum spins S would have mean-field and Curie–Weiss temperatures (S + 1)/S times as large as these classical ones.", "The values leave out spin–orbit coupling.", "The remaining notes are on the crystal's structure and ground state.", "The magnetic orders were compared without spin–orbit coupling, which is strong on Ru, and can change which is lowest.", "r²SCAN can choose the wrong magnetic order, or give one to a crystal that really has none."], "caution": "Some of these results are doubtful; see the notes after them.", "values": {"neel_temperature_K": null, "mean_field_temperature_K": null, "curie_weiss_temperature_K": -3.1, "model_keeps_the_order": false, "magnon_bandwidth_meV": null, "mean_spins_with_what_they_induce_μB": {"Ru": 2.0}, "chief_couplings": [{"pair": "Ru–Ru", "distance_Å": 4.76, "neighbours": 2, "spins": "opposed", "J_meV": -0.24}, {"pair": "Ru–Ru", "distance_Å": 6.47, "neighbours": 4, "spins": "half opposed", "J_meV": -0.05}, {"pair": "Ru–Ru", "distance_Å": 6.91, "neighbours": 4, "spins": "half opposed", "J_meV": -0.01}, {"pair": "Ru–Ru", "distance_Å": 7.61, "neighbours": 2, "spins": "opposed", "J_meV": -0.07}, {"pair": "Ru–Ru", "distance_Å": 8.98, "neighbours": 4, "spins": "parallel", "J_meV": 0.0}]}, "structure": {"cell": {"a": 10.457, "b": 7.613, "c": 4.758, "beta": 109.58}, "sites": [["Pb", "4i", 0.3435, 0, 0.6475], ["Ru", "2a", 0, 0, 0], ["F", "4i", 0.1136, 0, 0.7701], ["F", "4i", 0.418, 0, 0.1903], ["F", "8j", 0.1193, 0.1794, 0.2524]], "relaxed_in": "r²SCAN", "starting_structure": "a calculated one from the Alexandria database"}, "ground_state": {"method": "r²SCAN", "program": "dft", "energy_above_hull_meV_per_atom": 0, "magnetic_order": "antiferromagnetic", "kind_of_order_is_decided_in_this_method": false}, "notes_on_the_results": {"notes": ["All of one atom's couplings add up to: Ru +0.62 meV. In such a sum each counts as positive where it favours this order. In the model, parallel spins lie 0.72 meV per spin above this order, with the structure held.", "Cooled in UppASD, the model ends in a spiral or canted state, 0.01 meV per spin below this order. That gain is 2.7% of the cooled state's energy. In that state the Ru–Ru pairs at 6.47 Å that are parallel in this order have a mean cosine of −0.22, and the Ru–Ru pairs at 6.47 Å that are opposed in this order have a mean cosine of −0.24.", "In a classical Monte Carlo (UppASD) the cooled state orders at 1.2 K, against 2.5 K in mean field. Since that state isn't the collinear order that was calculated, neither of its temperatures is given as a value.", "The remaining notes are on the crystal's structure and ground state.", "The magnetic order is undecided, since the lowest states are too close to rank with confidence.", "The gap depends on the order: in r²SCAN and on the same k-points, another state, with a net moment of 2.0 μB per formula unit, has a gap that is 0.16 eV narrower.", "Without a U, the gap in r²SCAN of a compound with moments on an open d shell can be several times too narrow."]}, "run_times": {"this_property": ["r²SCAN single point, 10 runs (22 atoms, spin-polarised): from 5 s (63 k-points) to 24 s (60 k-points) on 16 vCPUs, summing to 94 s.", "UppASD, classical Heisenberg Monte Carlo temperature scan with the model's ground state (2 spins and 16 couplings per cell, supercells of some thousands of spins): 17 s on 16 vCPUs (Intel Xeon).", "Together these used 30 vCPU-minutes."]}}